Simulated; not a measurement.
{"formula": "MgThSe3", "space_group": "Cmcm", "property": "relaxed structure and formation energy", "method": {"name": "r²SCAN", "program": "our DFT code", "known_error": "On compounds other than oxides and halides in our tests, it missed measured formation enthalpies by 0.06 eV per atom and volumes by 1.6% on average. Its competing phases and elements may have used any of our builds. Put on one zero, their energies agreed within 0.13 meV per atom in nine of ten, but about one magnetic run in fifty ended in another state."}, "notes": ["A learned potential took the relaxation's first steps, and DFT finished it. No distortion of lower symmetry was looked for, except any that an order of spins or orbitals brings, so the crystal may be unstable against one.", "The values with spin–orbit coupling rest on a further run, with no atom moved. All the others leave it out. In our tests on ThN and ThTe, the coupling raised the formation energy by 0.01 eV per atom in our DFT code, but by 0.06 and 0.03 in VASP.", "The hull is built from a list of measured and predicted phases of these elements, in the same method. Most of those were relaxed by a learned potential and then loosely by DFT, which in a few left the potential's cell as it was.", "In our tests the cohesive energies of Th to Cm missed by up to 1 eV per atom.", "A label such as Se1 counts that element's sites, in the structure's order.", "The formation energy is relative to hcp Mg, fcc Th and trigonal Se.", "Our list of phases has no other structure of this formula, so none was compared.", "Thorium has no stable isotope, so this crystal is radioactive.", "The gap in r²SCAN is typically 20 to 30% too narrow, by our tests."], "values": {"formation_energy_eV_per_atom": -1.81, "energy_above_hull_meV_per_atom": 10, "cohesive_energy_eV_per_atom": 4.86, "band_gap_eV": 1.2, "gap_is_direct": false, "least_direct_gap_eV": 1.56, "density_g_per_cm3": 6.68, "volume_Å3_per_atom": 24.52, "magnetic_order": "none", "formation_energy_with_spin_orbit_eV_per_atom": -1.808, "band_gap_with_spin_orbit_eV": 1.14, "least_direct_gap_with_spin_orbit_eV": 1.51, "dimensions_of_bonding": 3, "is_polar": false, "nearest_neighbours_Å": {"Mg–Se": 2.58, "Th–Se": 2.94}, "neighbours": {"Mg": "6 Se (2 at 2.58 and 4 at 2.81 Å) [MgSe₆ octahedron, angles 84 to 96°]", "Th": "8 Se (2 at 2.94, 4 at 3.03 and 2 at 3.20 Å)", "Se1": "2 Mg at 2.58 Å (130° apart) and 2 Th at 2.94 Å", "Se2": "2 Mg at 2.81 Å and 3 Th (2 at 3.03 and 1 at 3.20 Å)"}, "lowest_mixture_of_other_formulas": [{"formula": "MgTh8Se17", "space_group": "C2/m", "share_of_atoms": 0.65, "formation_energy_eV_per_atom": -2.007, "structure_is_by_analogy": true}, {"formula": "MgSe", "space_group": "P6_3mc", "share_of_atoms": 0.35, "formation_energy_eV_per_atom": -1.473, "structure_is_from": "the Materials Project"}], "energy_above_that_mixture_meV_per_atom": 10}, "structure": {"cell": {"a": 4.053, "b": 12.912, "c": 9.37}, "sites": [["Mg", "4a", 0, 0, 0], ["Th", "4c", 0, 0.2515, 0.25], ["Se", "4c", 0, 0.916, 0.25], ["Se", "8f", 0, 0.3554, 0.5598]], "relaxed_in": "r²SCAN", "before_relaxation": {"source": "a guess, made by putting other elements into another crystal's structure, and relaxing or resizing it with learned potentials", "space_group": "Cmcm", "cell": {"a": 4.061, "b": 12.874, "c": 9.408}, "sites": [["Mg", "4a", 0, 0, 0], ["Th", "4c", 0, 0.2494, 0.25], ["Se", "4c", 0, 0.9158, 0.25], ["Se", "8f", 0, 0.3563, 0.5601]]}}, "notes_on_the_results": {"notes": ["Through its 6 Se, Mg shares edges with 2 Mg and 6 Th, and corners with 2 Mg (Mg–Se–Mg 130°) and 4 Th. Through its 8 Se, Th shares faces with 2 Th, edges with 6 Mg and 4 Th, and corners with 4 Mg.", "The MgSe in the mixture lies 11 meV per atom below a measured form, which is in space group Fm-3m (COD 9008673).", "The relaxed crystal is itself among the listed phases, one built by analogy with a form of MnThSe₃.", "No moments survive from a start with parallel spins.", "The band gap is indirect, from Γ to the zone-boundary point k = (0, 1, 0). The least direct gap lies at a point near k = (0, 0.51, 0). Here k is in the reciprocal axes of the conventional cell."]}, "run_times": {"relaxation_and_ground_state": ["The learned potential PET-MAD, first guess at the structure, which DFT may not use (10 atoms): 14 s on 4 vCPUs (Intel Xeon).", "Our DFT code, r²SCAN single point, 3 runs (10 atoms): from 6 s (45 k-points) to 22 s (48 k-points, spin-polarised) on 4 vCPUs (Intel Xeon), summing to 44 s.", "Our DFT code, r²SCAN relaxation (10 atoms, 48 k-points, 6 steps): 27 s on 4 vCPUs (Intel Xeon).", "Our DFT code, r²SCAN single point with band energies, 3 runs (10 atoms, 48 k-points): from 16 s (bands at 8 k-points) to 25 s (bands at 63 k-points) on 4 vCPUs (Intel Xeon), summing to 60 s.", "Our DFT code, r²SCAN+SOC single point with band energies (10 atoms, 45 k-points, bands at 12 k-points): 22 s on 16 vCPUs (Intel Xeon).", "Together these used 16 vCPU-minutes."]}}